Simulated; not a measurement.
{"formula": "K3As2Br9", "space_group": "P-3m1", "property": "spin–orbit splittings at the band edges", "method": {"name": "r²SCAN with spin–orbit coupling", "program": "dft", "known_error": "In our tests on 11 semiconductors with no atom heavier than tellurium, r²SCAN's split-off energies were typically 5% under the measured ones (in Carrier and Wei, arXiv:cond-mat/0403409), while its gaps are usually too narrow, and its spin splittings have had only one test against measurement (Sakano et al., arXiv:1205.3005)."}, "notes": ["The bands, and so the gap, were made self-consistent with spin–orbit coupling, with no atom moved.", "The crystal has an inversion, which with time reversal keeps every level twofold, so no band's spins are split.", "Coordinates of k are in the reciprocal axes of the conventional cell.", "The remaining notes are on the crystal's structure and ground state.", "The gap of a halide in r²SCAN+rVV10 is typically 25 to 35% too narrow, by our tests."], "values": {"r²SCAN_gap_without_the_coupling_eV": 1.99, "r²SCAN_gap_with_the_coupling_eV": 1.95, "valence_top_at": "near k = (0.08, 0.08, 0)", "conduction_bottom_at": "Γ", "valence_spin_splitting_meV": 0, "valence_spin_splitting_coefficient_α_eV_Å": 0, "conduction_spin_splitting_meV": 0, "conduction_spin_splitting_coefficient_α_eV_Å": 0}, "structure": {"cell": {"a": 7.446, "c": 9.195}, "sites": [["K", "1a", 0, 0, 0], ["K", "2d", "1/3", "2/3", 0.3152], ["As", "2d", "1/3", "2/3", 0.8081], ["Br", "3e", 0.5, 0, 0], ["Br", "6i", 0.1696, 0.8304, 0.6637]], "relaxed_in": "r²SCAN+rVV10", "starting_structure": "a calculated one, made by putting other elements into a structure from the Materials Project or the Crystallography Open Database and relaxing it with the learned potential PET-OMat"}, "ground_state": {"method": "r²SCAN+rVV10", "program": "dft", "energy_above_hull_meV_per_atom": 10, "magnetic_order": "none"}, "notes_on_the_results": {"notes": ["Without the coupling, neither edge is a threefold level that lies clear of the other bands, so no split-off energy is given.", "The remaining notes are on the crystal's structure and ground state.", "The crystal lies 10 meV per atom above another structure of this formula, one built by analogy with a form of K₃Mo₂Br₉, in space group P6_3/m."]}, "run_times": {"this_property": ["r²SCAN single point, 2 runs (14 atoms): 11 s (18 k-points) and 21 s (100 k-points) on 4 vCPUs (Intel Xeon).", "r²SCAN single point with band energies, 3 runs (14 atoms, 18 k-points): from 15 s to 21 s (both of those: bands at 15 k-points) on 4 vCPUs (Intel Xeon), summing to 57 s.", "r²SCAN+SOC single point with band energies (14 atoms, 18 k-points, with a search for the band edges over many further k-points): 11 s on 16 vCPUs (Intel Xeon).", "Together these used 8.9 vCPU-minutes."]}}